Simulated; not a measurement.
{"formula": "Li2PtP", "space_group": "R3m", "property": "relaxed structure and formation energy", "method": {"name": "r²SCAN", "program": "our DFT code", "known_error": "On compounds other than oxides and halides in our tests, it missed measured formation enthalpies by 0.06 eV per atom and volumes by 1.6% on average. Its competing phases and elements may have used any of our builds. Put on one zero, their energies agreed within 0.13 meV per atom in nine of ten, but about one magnetic run in fifty ended in another state."}, "notes": ["A learned potential took the relaxation's first steps, and DFT finished it. No distortion of lower symmetry was looked for, except any that an order of spins or orbitals brings, so the crystal may be unstable against one.", "The values with spin–orbit coupling rest on a further run, with no atom moved. All the others leave it out. In our tests on six compounds, our DFT code and VASP differed by 0.01 eV per atom on average in the coupling's effect on the formation energy.", "The hull is built from a list of measured and predicted phases of these elements, in the same method. Most of those were relaxed by a learned potential and then loosely by DFT, which in a few left the potential's cell as it was.", "In our tests the cohesive energies of 22 transition metals missed by 0.4 eV per atom on average, and a compound carries its elements' errors in proportion.", "The states at the Fermi level are averaged over about 0.1 eV.", "A label such as Li1 counts that element's sites, in the structure's order.", "The formation energy is relative to bcc Li, fcc Pt and black P (measured enthalpies usually start from red P or else from white P, which lies higher)."], "values": {"formation_energy_eV_per_atom": -0.813, "energy_above_hull_meV_per_atom": 0, "cohesive_energy_eV_per_atom": 3.87, "band_gap_eV": 0.0, "states_at_fermi_level_per_eV_per_atom": 0.27, "unenhanced_sommerfeld_coefficient_mJ_per_K2_per_mol_of_atoms": 0.65, "density_g_per_cm3": 6.79, "volume_Å3_per_atom": 14.67, "magnetic_order": "none", "formation_energy_with_spin_orbit_eV_per_atom": -0.799, "band_gap_with_spin_orbit_eV": 0.0, "states_at_fermi_level_with_spin_orbit_per_eV_per_atom": 0.3, "dimensions_of_bonding": 3, "is_polar": true, "nearest_neighbours_Å": {"Pt–P": 2.32, "Li–P": 2.69, "Li–Pt": 2.7}, "neighbours": {"Li1": "3 Pt at 2.70 Å, 4 Li (3 at 2.70 and 1 at 2.80 Å) and 4 P at 2.74 Å", "Li2": "3 P at 2.69 Å, 4 Li (3 at 2.70 and 1 at 2.80 Å) and 4 Pt (3 at 2.73 and 1 at 2.76 Å)", "Pt": "3 P at 2.32 Å and 7 Li (3 at 2.70, 3 at 2.73 and 1 at 2.76 Å) [PtP₃ trigonal plane]", "P": "3 Pt at 2.32 Å and 7 Li (3 at 2.69 and 4 at 2.74 Å)"}, "lowest_mixture_of_other_formulas": [{"formula": "Li3Pt2P", "space_group": "I4_1/amd", "share_of_atoms": 0.562, "formation_energy_eV_per_atom": -0.769, "structure_is_by_analogy": true}, {"formula": "Li2PtP2", "space_group": "P2_1/c", "share_of_atoms": 0.312, "formation_energy_eV_per_atom": -0.861, "structure_is_from": "our own calculations"}, {"formula": "Li3P", "space_group": "P6_3/mmc", "share_of_atoms": 0.125, "formation_energy_eV_per_atom": -0.799, "structure_is_from": "the Materials Project"}], "energy_above_that_mixture_meV_per_atom": -11}, "structure": {"cell": {"a": 4.022, "c": 12.567}, "sites": [["Li", "3a", 0, 0, 0], ["Li", "3a", 0, 0, 0.223], ["Pt", "3a", 0, 0, 0.4423], ["P", "3a", 0, 0, 0.7824]], "relaxed_in": "r²SCAN", "before_relaxation": {"source": "a calculated one from the Alexandria database", "space_group": "R3m", "cell": {"a": 4.042, "c": 12.629}, "sites": [["Li", "3a", 0, 0, 0], ["Li", "3a", 0, 0, 0.2256], ["Pt", "3a", 0, 0, 0.4434], ["P", "3a", 0, 0, 0.786]]}}, "notes_on_the_results": {"notes": ["Through its 4 P, Li1 shares a face with 1 Li, edges with 3 Pt, and corners with 21 Li (Li–P–Li 60 to 129°) and 6 Pt. Through its 3 P, Li2 shares a face with 1 Li, edges with 3 Pt, and corners with 15 Li (Li–P–Li 60 to 129°) and 3 Pt. Through its 3 P, Pt shares edges with 6 Li, and corners with 9 Li and 6 Pt (Pt–P–Pt 120°).", "Learned potentials relaxed some other structures of this formula and put them higher, and DFT didn't calculate them. The nearest is in space group F-43m, and is estimated to lie about 65 meV per atom higher.", "The relaxed crystal is itself among the listed phases, one from Alexandria.", "No moments survive from a start with parallel spins."]}, "run_times": {"relaxation_and_ground_state": ["The learned potential PET-MAD, first guess at the structure, which DFT may not use (4 atoms): 10 s on 4 vCPUs (Intel Xeon).", "Our DFT code, r²SCAN single point, 3 runs (4 atoms): from 3 s (675 k-points, light settings) to 6 s (196 k-points, spin-polarised) on 4 vCPUs, summing to 13 s.", "Our DFT code, r²SCAN relaxation (4 atoms, 675 k-points, 7 steps): 6 s on 4 vCPUs (AMD EPYC).", "Our DFT code, r²SCAN relaxation (4 atoms, 17×17×17 k-mesh, 6 steps): 15 s on 16 vCPUs (Intel Xeon).", "Our DFT code, r²SCAN single point with band energies (4 atoms, 800 k-points, bands at 366 k-points): 6 s on 4 vCPUs (AMD EPYC).", "Our DFT code, r²SCAN single point with density of states (4 atoms, 14×14×14 k-mesh): 19 s on 4 vCPUs (Intel Xeon).", "Our DFT code, r²SCAN+SOC single point with density of states (4 atoms, 14×14×14 k-mesh): 18 s on 16 vCPUs (Intel Xeon).", "Together these used 12 vCPU-minutes."]}}